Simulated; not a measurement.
{"formula": "NbPd4Au3", "space_group": "I4/mmm", "property": "optical response and colour of a metal", "method": {"name": "r²SCAN", "program": "dft", "known_error": "In our tests on 21 metals, its reflectance near 633 nm missed the measured one by 4 percentage points in the median, but by 19 to 28 in copper, TiN and AuAl₂, and in an earlier test by 38 in VN."}, "notes": ["The spectrum is that of independent particles, without local fields or spin–orbit coupling. The free electrons' damping isn't calculated, but taken as 0.1 eV. The transitions between bands are smeared by 0.1 eV, and their lifetimes, which would smooth peaks and dips, are left out.", "A reflectance is a flat surface's at normal incidence, and the colour is that of its mirror reflection in daylight. They and ε are means over polarisations. The film is free-standing and has that mean ε, and the sunlight is AM1.5G. The sphere is far smaller than the wavelength, and a value for a range is a mean over photon energy.", "r²SCAN puts the filled d bands of Au too high, so any transitions from them begin too low, in a true metal by some tenths of an eV.", "The lowest plasmon is taken as the first energy at which ε₁ rises through zero with an ε₂ under 2, or under 5 if that zero is sharp. The strongest peak of energy loss can lie far higher. Over 8 eV ε₁ often grazes zero, so the plasmon can be many eV wide, and another zero could have counted. Its energy hasn't been tested against measurement."], "values": {"unscreened_plasma_energy_of_free_electrons_eV": 3.55, "least_unscreened_plasma_energy_over_polarisations_eV": 2.44, "polarisation_of_plasmon_and_onset": "across c", "lowest_plasmon_eV": 23.71, "interband_onset_eV": null, "reflectance_percent": {"450 nm": 62, "550 nm": 69, "633 nm": 68, "650 nm": 66}, "permittivity_at_633_nm": {"ε1": -2.9, "ε2": 46}, "interband_ε2": {"0.5 eV": 41, "0.75 eV": 28, "1 eV": 34, "1.25 eV": 38, "1.5 eV": 46, "2 eV": 44, "3 eV": 18, "5 eV": 4.8}, "plasmonic_quality_−ε1/ε2_at_633_nm": 0.06, "colour_CIELAB": {"L*": 86, "a*": -1, "b*": 5, "C*": 5}, "sunlight_absorbed_by_an_opaque_piece_percent": 37, "daylight_through_a_10_nm_film_percent": 12, "width_of_hyperbolic_range_eV": 0.0, "absorption_of_a_small_sphere_in_water_um2_per_um3": {"400 to 700 nm": 11, "700 to 1350 nm": 2.6}, "mean_interband_ε2_from_800_to_2500_nm": 37}, "structure": {"cell": {"a": 4.041, "c": 15.815}, "sites": [["Nb", "2a", 0, 0, 0], ["Pd", "8g", 0, 0.5, 0.1187], ["Au", "2b", 0, 0, 0.5], ["Au", "4e", 0, 0, 0.2546]], "relaxed_in": "r²SCAN", "starting_structure": "a calculated one from the Alexandria database"}, "ground_state": {"method": "r²SCAN", "program": "dft", "energy_above_hull_meV_per_atom": 26, "magnetic_order": "none"}, "notes_on_the_results": {"notes": ["The free electrons' plasma energy is 3.55 eV (4.0 across c and 2.4 along c). The plasmon is given for light polarised across c, where the crystal conducts best. That polarisation's ε₁ first rises through zero at 0.68 eV, but with an ε₂ of 37 that is too damped to count as a plasmon. The lowest zero that is sharp, or has little loss, is the plasmon at 23.71 eV.", "Up to 8 eV, the mean ε₂ of the transitions between bands has a local peak of 47 at 1.6 eV. For light polarised across c, the ε₂ of the transitions between bands is already over 1 at 0.3 eV, the lowest energy that is looked at, so no onset is given. A clear window, in which it stays under 1 just above the plasmon, is looked for only where the plasmon lies under 5 eV.", "At 633 nm, by axis, ε is −11 + 46i across c and 14 + 46i along c. Depending on the polarisation, it reflects 70% across c and 63% along c, a contrast of 7 points.", "The absorption of a small sphere of it in water has no strong, clear peak between 0.5 and 5 eV, but rises to 110 μm² per μm³ by 5 eV. The sphere's plasmon needs ε₁ near −3.5 and a small ε₂.", "From 1.83 eV to 2.18 eV, ε₁ is negative for one polarisation and positive for another, and that is the widest of several such stretches. But to count as hyperbolic it has to be larger in size than ε₂ in both, and no such range is 0.05 eV wide. Within that stretch it comes nearest at 1.97 eV, where ε is −12 + 45i across c and 13 + 47i along c."]}, "run_times": {"this_property": ["r²SCAN single point with independent-particle optics (8 atoms, 512 k-points, 137 bands, k·p interpolation between the k-points): 1.9 min on 4 vCPUs (AMD EPYC)."]}}